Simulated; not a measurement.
{"what": "Modifying a surface, as before an etch: O replaced by S, on a rearranged form of bare monoclinic ZrO₂(001)", "coverage": "12 exchanges in the cell, which is 11.2 per nm², or 3 for each (1×1) cell of the unreconstructed face", "series": "The coverage changes, through 1, 3, 6, 9 and 12 in the cell.", "method": "Plane-wave PAW DFT in our DFT code, with a smooth cutoff centred on 570 eV, a Γ-centred 2×2 mesh, a dipole correction, and Gaussian smearing of 0.02 eV, extrapolated to zero. Slabs and gases were relaxed in r²SCAN+rVV10. RPBE, rev-vdW-DF2 and HSE06 are single points on the r²SCAN+rVV10 structures and lattice, and of those only rev-vdW-DF2 has dispersion. The cell keeps the untreated lattice, so a modified layer can be strained. Energies have no zero-point, thermal or spin–orbit terms, and none is a barrier. Each slab's energy had a search for lower electronic states, spin-polarised ones included (a lighter one in HSE06). Each gas is the lowest of a few shapes, in each functional's own lowest spin, which needn't be the measured ground state.", "starting_surface": "Zr₃₂O₆₄, over 107.3 Å². The slab was cut from the bulk crystal, with 4 trilayers, of which the lowest is held. Its back is bare and relaxed. All that, and any count in its name, describes the surface as it was first made. A further search with nothing added, on learned potentials and then in DFT, found a rearranged form, which is the start here. Its energy against the first, in eV a cell, is -0.31 in r²SCAN+rVV10, -0.10 in RPBE and -0.19 in rev-vdW-DF2. Back bonds broken: 2 Zr–O. New ones: 2 Zr–O. A real surface needn't have this form.", "search": "Basin hopping with short anneals, on the learned potentials PET-MAD-XS and PET-MAD-S (1.6), which have no spin, tried 13,962 structures, with the added atoms on the surface, in its bonds and beneath it. From the lowest, 400 more were tried on another learned potential. The lowest from a search that began on the surface as it was first made was a start and a candidate too. The lowest structures on like materials were also tried here, first on a learned potential. The surface's own atoms could move, but none was added or lost beyond the exchange, which fixes only the net composition. A structure didn't count if a molecule had come off, if two like added atoms had bonded, if one lay among the held atoms, or if it stood over 6 Å above the starting top. DFT calculated 22 of them and relaxed 5, with PET-MAD-S choosing the optimiser's steps. The lowest in this cell needn't be the real surface's form, nor one that it can reach.", "known_errors": "This surface's values haven't been checked against measurements. On elemental metals, r²SCAN+rVV10 overbound 14 measured adatoms by a mean 12% of their bonds (0.41 eV), and RPBE erred by 5%. Against nine measured enthalpies of reactions among main-group gases, the bare electronic energies were off by a mean 2% (0.16 eV) in r²SCAN+rVV10, 8% in RPBE, 5% in rev-vdW-DF2 and 2% in HSE06. Against four of tungsten's fluorides, which also lack spin–orbit coupling, r²SCAN+rVV10 overbound by a mean 7% (0.9 eV). Removal energies haven't been checked against measurements, and aren't etch rates. They can jump by several eV between coverages, with how well the hole heals. Of about 1,600 whose remaining atoms another calculation also reached, a fifth were over 10% lower with the rest in its lowest known form. RPBE's removal energies can be far below the others'. In one test each on Si, TiN and HfO₂, relaxing the slabs in RPBE at its own volume raised them by 1, 5 and 19% (up to 0.65 eV), which closed under a fifth of that difference. A second search, twice as hard and from another seed, ended over 0.05 eV a cell above or below the first in 3 of 78 plain overlayers, and in 33 of 76 rebuilt layers. Those 33 differed by a median 3% of the mean reaction energy (0.04 eV), and four by over 10%. On the same structures and one k-point, VASP differed from our DFT code by a mean 0.7% in both 173 reaction energies (0.01 eV) and 100 removal energies (0.03 eV). Lower structures can still have been missed. A rebuilt layer's shift of levels depends on the structure that its search ended in, which all the methods share. In 76 such layers a second search moved it by a mean 22% (0.24 eV) in r²SCAN+rVV10, and by up to 2 eV, with a change of sign. It moved 78 plain overlayers' shifts by a mean 4%, and seven of those by 0.05 to 0.5 eV.", "lowest_structure_in_r²SCAN+rVV10": "Back bonds broken in the cell, besides those of the atoms that were exchanged: 6. Added atoms that lie beneath a neighbour: 0. Atoms other than H, N, O, S and halogens that lie over 1.2 Å from the starting places that they best match: 3 Zr (up to 2.1 Å). New bonds among the surface's own atoms: 2 Zr–O.", "reaction_energies_eV (negative is downhill)": [{"reaction": "O(surface) + H₂S(g) → S(surface) + H₂O(g)", "mean_from_the_starting_surface": {"r²SCAN+rVV10": 0.29, "RPBE": 0.45, "rev-vdW-DF2": 0.3, "HSE06": 0.3}, "methods_on_its_sign": "they agree", "mean_from_9_to_12_in_the_cell": {"r²SCAN+rVV10": 0.61, "RPBE": 0.62, "rev-vdW-DF2": 0.53, "HSE06": 0.5}}, {"reaction": "O(surface) + 1/2 S₂(g) → S(surface) + 1/2 O₂(g)", "mean_from_the_starting_surface": {"r²SCAN+rVV10": 1.95, "RPBE": 2.04, "rev-vdW-DF2": 1.95, "HSE06": 1.97}, "methods_on_its_sign": "they agree"}], "the_modified_layer": {"about": "All in r²SCAN+rVV10, as means over each group. For the surface's own atoms, two numbers are the values before and after the modification. Bonds are judged by distance. A back bond joins two of the starting surface's atoms, other than H and terminal groups, and counts as broken once it's 25% longer or another atom has gone into it. ICOHP (more negative for a stronger covalent bond, and not a bond energy) and the bond order ICOBI come from our DFT code's own, still provisional projection, and compare only between bonds of the same elements. Bader's charges are left out where their basins are in doubt. Löwdin's depend on the projection, and show only trends.", "added_atoms": [{"atoms": "8 S, bonded to 3 Zr", "height_over_those_Å": 1.39, "Bader_charge_e": -1.08, "Löwdin_charge_e": -0.41, "S–Zr": {"length_Å": 2.58, "range_Å": [2.49, 2.73], "ICOHP_eV": -3.6, "ICOBI": 0.68}}, {"atoms": "4 S, bonded to 4 Zr", "height_over_those_Å": 0.22, "Bader_charge_e": -1.17, "Löwdin_charge_e": -0.46, "S–Zr": {"length_Å": 2.684, "range_Å": [2.55, 2.78], "ICOHP_eV": -2.67, "ICOBI": 0.47}}], "lowest_and_highest_added_atom_over_the_starting_top_Å": [-1.34, 0.56], "mean_distance_to_the_nearest_like_added_atom_Å": {"S": 3.08}, "the_surface's_atoms": [{"atoms": "4 Zr, bonded to 1 S of the added atoms", "rise_Å": -0.09, "Bader_charge_e": [2.68, 2.62], "change_of_Löwdin_charge_e": -0.07, "back_bonds_an_atom": {"before": 7.0, "kept": 6.0, "lost_in_the_exchange": 1.0}, "kept_back_bonds": {"to": "O", "length_Å": [2.18, 2.161], "ICOHP_eV": [-4.07, -4.18], "ICOBI": [0.526, 0.545]}}, {"atoms": "4 Zr, bonded to 4 S of the added atoms", "rise_Å": 0.24, "Bader_charge_e": [2.61, 2.34], "change_of_Löwdin_charge_e": -0.41, "back_bonds_an_atom": {"before": 5.5, "kept": 2.0, "broken": 0.5, "lost_in_the_exchange": 3.0}, "kept_back_bonds": {"to": "O", "length_Å": [2.183, 2.137], "ICOHP_eV": [-3.63, -4.03], "ICOBI": [0.469, 0.535]}}, {"atoms": "4 Zr, bonded to 5 S of the added atoms", "rise_Å": 0.29, "Bader_charge_e": [2.61, 2.33], "change_of_Löwdin_charge_e": -0.4, "back_bonds_an_atom": {"before": 5.5, "kept": 1.5, "broken": 1.0, "lost_in_the_exchange": 3.0, "new": {"O": 0.5}}, "kept_back_bonds": {"to": "O", "length_Å": [2.242, 2.124], "ICOHP_eV": [-3.28, -4.15], "ICOBI": [0.42, 0.56]}}], "broken_back_bonds_in_the_cell": 6}, "levels_eV": {"about": "The edges are the highest filled and lowest empty levels on the mesh, from the vacuum over the top face. The whole slab's are often states of its untreated back, so the upper half's take only levels with a third or more of their weight above about the starting slab's middle, and can jump by 1 eV or more as a level crosses that share. They are a thin slab's, which may be surface states, and aren't the bulk's ionisation energy or electron affinity.", "edges": {"r²SCAN+rVV10": {"before": {"whole_slab": [-7.68, -3.7], "upper_half": [-8.02, -3.51]}, "after": {"whole_slab": [-7.1, -5.35], "upper_half": [-7.1, -5.35]}}, "HSE06": {"before": {"whole_slab": [-8.43, -3.37], "upper_half": [-8.76, -3.16]}, "after": {"whole_slab": [-7.5, -5.14], "upper_half": [-7.5, -5.14]}}}, "rise_of_the_vacuum_level_over_the_held_atoms'_potential": {"r²SCAN+rVV10": 0.49, "RPBE": 0.51, "rev-vdW-DF2": 0.39, "HSE06": 0.44}}, "other_structures": {"others_that_r²SCAN+rVV10_relaxed_to_within_0.01_to_0.2_eV_a_cell": 1}, "structure": {"about": "Relaxed in r²SCAN+rVV10, in Cartesian Å, and without its 56 deepest atoms.", "cell": [[10.255, 0.0, 0.0], [0.0, 10.464, 0.0], [0.0, 0.0, 29.0]], "added": ["S 4.68 9.10 12.63", "S 9.80 3.87 12.63", "S 6.79 4.05 12.62", "S 1.66 9.29 12.62", "S 8.25 7.57 12.61", "S 3.12 2.34 12.61", "S 8.04 0.09 12.52", "S 2.91 5.32 12.52", "S 0.34 1.32 10.74", "S 5.47 6.55 10.74", "S 0.45 6.70 10.73", "S 5.58 1.46 10.73"], "others": ["Zr 2.96 7.48 11.26", "Zr 8.09 2.25 11.26", "Zr 3.36 0.27 11.24", "Zr 8.49 5.50 11.24", "Zr 9.86 9.25 11.20", "Zr 4.73 4.01 11.20", "Zr 6.63 8.79 11.12", "Zr 1.50 3.56 11.12", "O 3.18 9.06 9.87", "O 8.31 3.83 9.87", "O 3.19 3.85 9.80", "O 8.32 9.08 9.80", "O 3.03 1.11 9.33", "O 8.16 6.34 9.33", "O 3.02 6.57 9.29", "O 8.14 1.34 9.29", "O 5.68 3.88 9.19", "O 0.55 9.11 9.19", "O 0.76 3.84 9.16", "O 5.89 9.07 9.16", "Zr 4.38 2.38 8.42", "Zr 9.51 7.61 8.42", "Zr 4.48 7.69 8.41", "Zr 9.61 2.46 8.41", "Zr 7.14 4.90 8.23", "Zr 2.01 10.13 8.23", "Zr 2.16 5.05 8.18", "Zr 7.28 10.29 8.18"]}, "second_search": {"method": "A random sample of series was searched again, twice as hard and from another seed, with the same DFT. The rest of this record is the first search's.", "lowest_structure_in_r²SCAN+rVV10": "Back bonds broken in the cell, besides those of the atoms that were exchanged: 6. Added atoms that lie beneath a neighbour: 0. Atoms other than H, N, O, S and halogens that lie over 1.2 Å from the starting places that they best match: 3 Zr (up to 2.1 Å). New bonds among the surface's own atoms: 2 Zr–O.", "mean_energy_of O(surface) + H₂S(g) → S(surface) + H₂O(g), eV": {"r²SCAN+rVV10": 0.29, "RPBE": 0.45, "rev-vdW-DF2": 0.3}, "rise_of_the_vacuum_level_eV": {"r²SCAN+rVV10": 0.49, "RPBE": 0.51, "rev-vdW-DF2": 0.39}}, "run_times": ["r²SCAN+rVV10 relaxation of the starting surface in our DFT code, with other functionals' single points, 2 runs (96 atoms): 742 to 1,550 s each on 16 vCPUs (Intel Xeon).", "r²SCAN+rVV10 relaxations of a gas in our DFT code, with other functionals' single points, 4 runs (2 to 3 atoms): 143 to 800 s each on 8 vCPUs (AMD EPYC).", "relaxations with the treatment undone, on the learned potential PET-MAD-S (1.6): 259 s on 16 vCPUs (AMD EPYC).", "HSE06 single points in our DFT code, from r²SCAN+rVV10's states (96 atoms): 938 s on 32 vCPUs (Intel Xeon).", "basin hopping on the learned potentials PET-MAD-XS and PET-MAD-S (1.6), 6 runs (96 atoms): 2,273 to 5,702 s each on 16 vCPUs (AMD EPYC, Intel Xeon).", "random changes to structures, with no calculation, 4 runs: 6 to 8 s each on 4 vCPUs (AMD EPYC, Intel Xeon).", "relaxations with a learned potential, and not DFT, 5 runs (96 atoms): 1 to 23 s each on one shared H100.", "r²SCAN+rVV10 relaxations of a coverage's candidates in our DFT code, with other functionals' single points, 2 runs (96 atoms): 1,124 to 1,176 s each on 16 vCPUs (AMD EPYC).", "HSE06 single points in our DFT code, from r²SCAN+rVV10's states (96 atoms): 38 s on one H100."]}